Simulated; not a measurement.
{"formula": "KCoMnCl5", "space_group": "C2/c", "property": "refractive index and optical absorption", "method": {"name": "r²SCAN+U+rVV10 by independent particles, moved to HSE06's gap, without excitons, local fields, phonons or spin–orbit coupling", "program": "dft", "known_error": "We have no test on magnets, and in our tests on 54 other crystals with direct gaps over 1.2 eV, it missed the refractive index measured below the gap by 3% on average."}, "notes": ["In a magnet one shift for all transitions is crude, and those within an ion's own shell, which colour many such crystals, are missing.", "The onsets share the error of HSE06's gap. In our tests on 44 magnetic insulators of 3d metals, HSE06 missed the measured gap, mostly an edge of absorption, by 0.7 eV on average, and was usually too wide.", "The remaining notes are on the crystal's structure and ground state.", "A non-collinear magnetic order, of which none was calculated, may be lower.", "In our tests on five chlorides and bromides, the gap in r²SCAN with a U was up to 1.5 eV too narrow.", "r²SCAN+U+rVV10 can choose the wrong magnetic order, or give one to a crystal that really has none."], "values": {"refractive_index_at_long_wavelengths": 1.72, "electronic_permittivity": 2.96, "refractive_index_at_589_nm": 1.75, "refractive_index_at_589_nm_by_polarisation": {"at 6° from a": 1.73, "at 7° from b": 1.75, "nearly perpendicular to the ab plane": 1.77}, "birefringence_at_long_wavelengths": 0.028, "birefringence_at_589_nm": 0.031, "abbe_number": 36, "onset_of_direct_absorption_at_1_per_μm_eV": 4.28, "onset_above_band_gap_eV": 0.06, "onset_of_direct_absorption_at_10_per_μm_eV": 5.65, "direct_absorption_at_589_nm_per_μm": 0, "efficiency_of_an_ideal_solar_cell_0.5_μm_thick_by_direct_absorption_percent": 0.0}, "structure": {"cell": {"a": 8.495, "b": 11.391, "c": 9.063, "beta": 111.8}, "sites": [["K", "4e", 0, 0.3467, 0.25], ["Co", "4e", 0, 0.6847, 0.25], ["Mn", "4a", 0, 0, 0], ["Cl", "4e", 0, 0.0772, 0.25], ["Cl", "8f", 0.1188, 0.2037, 0.6113], ["Cl", "8f", 0.1868, 0.4297, 0.9448]], "relaxed_in": "r²SCAN+U+rVV10 (U = 2.3 eV on Co and 1.7 eV on Mn)", "starting_structure": "a calculated one from the Alexandria database"}, "ground_state": {"method": "r²SCAN+U+rVV10", "program": "dft", "energy_above_hull_meV_per_atom": 35, "magnetic_order": "antiferromagnetic"}, "notes_on_the_results": {"notes": ["Every transition is moved up by 1.06 eV, which makes the least direct gap 4.25 eV, as in HSE06. The band gap in HSE06 is 4.21 eV, and without phonons nothing is absorbed between the two.", "The transition across r²SCAN+U+rVV10's least direct gap is weak: its Kane energy 2|p|²/m is 0.06 eV, as a mean over polarisations. That is summed over the 2 transitions within about 0.03 eV of the lowest. The first transition at that point whose mean Kane energy is 1 eV or more lies 2.80 eV higher.", "The polarisations' onsets lie close together: their spread, from where one reaches 1 per μm to where all do, is 0.06 eV.", "Up to 11 eV, the mean ε₂, smoothed by 0.1 eV, has peaks of 0.50 at 4.7 eV, 0.94 at 5.8 eV, 2.0 at 7.1 eV and 2.6 at 8.6 eV.", "The remaining notes are on the crystal's structure and ground state.", "In rougher runs, whose k-points may differ, another magnetic order lies only 0.8 meV per Co or Mn atom above the one that is given, and has a gap in r²SCAN+U+rVV10 that is about 0.4 eV narrower."]}, "run_times": {"this_property": ["HSE06 single point with band energies (32 atoms, 8 k-points, bands at 4 k-points, spin-polarised): 2.0 min on 32 vCPUs (Intel Xeon).", "r²SCAN+U+rVV10 single point with independent-particle optics (32 atoms, 64 k-points, 32-point k-mesh for the optics, 339 bands, k·p interpolation between the k-points, spin-polarised): 6.5 min on 16 vCPUs (Intel Xeon).", "r²SCAN+U+rVV10 single point with independent-particle optics (32 atoms, 64 k-points, 1 k-point for the optics, 104 empty bands, spin-polarised): 8.2 min on 16 vCPUs (Intel Xeon).", "Together these used 5.0 vCPU-hours."]}}